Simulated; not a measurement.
{"formula": "WSe2", "space_group": "R3m", "property": "point defect", "of": {"defect": "Tb on W's site"}, "method": {"name": "r²SCAN+rVV10 supercell at one k-point, searched from several starting structures in PBEsol, corrected for its size, and set against HSE06's band edges, with the 4f electrons of Tb held in the core, as many as Tb³⁺ has", "program": "VASP 6.6.1, with our DFT code for the band edges and the permittivity, and pydefect 0.10.1 for the correction", "known_error": "This sort of defect wasn't checked systematically, but donors' levels deeper than 0.1 eV were 0.4 eV from measured ones on average, and anion vacancies' 0.6 eV; any level at which the 4f shell of Tb gains or loses an electron is missing, and so is any charge that needs one; formation energies were 0.5 eV off for Schottky and Frenkel pairs, nearly all in halides, and a like calculation of neutral oxygen vacancies was 0.8 eV off."}, "notes": ["Charges from +3 to −1 were calculated, in a supercell of 48 atoms whose images lie 10.1 Å apart. There, at one mean-value k-point, away from Γ, VASP relaxed 16 defect structures with PBEsol, and then, with r²SCAN+rVV10, the best at each charge that the defect held. A relaxation stops, often at its first step in the second functional, once it is predicted to gain under 4 meV more in the first or 8 meV in the second, and that gain is counted. One that runs out of steps may have up to 50 meV left. The size correction (after Kumagai and Oba) uses a static permittivity of 6.3 to 14.6 by axis.", "The remaining notes are on the crystal's structure and ground state.", "The gap in r²SCAN+rVV10 is typically 20 to 30% too narrow, by our tests.", "With spin–orbit coupling a gap in r²SCAN+rVV10 is usually too narrow, so it needn't be nearer the real one than the gap without."], "caution": "Some of these results are doubtful; see the notes after them.", "values": {"host_band_gap_eV": 1.54, "stable_charges": [0, -1], "further_charges_may_be_stable": true, "transition_levels": [{"charges": "0/-1", "above_valence_band_eV": 0.26, "below_conduction_band_eV": 1.28}], "formation_energy_with_fermi_level_at_valence_band_top_eV": {"+2": 4.59, "0": 3.65, "-1": 3.91}, "formation_energy_with_fermi_level_in_mid_gap_eV": null, "growth_for_these_energies": {"favours_the_defect": "most", "chemical_potentials_from_elements_at_0_K_eV": {"Tb": -5.65, "W": -1.84}, "in_equilibrium_with": ["elemental Se", "solid Tb₈Se₁₅ from the Materials Project"]}, "unpaired_electrons_outside_4f_shells": {"0": 3, "-1": 0}}, "structure": {"cell": {"a": 3.302, "c": 19.741}, "sites": [["W", "3a", 0, 0, 0], ["Se", "3a", 0, 0, 0.2491], ["Se", "3a", 0, 0, 0.4177]], "relaxed_in": "r²SCAN+rVV10", "starting_structure": "a calculated one from the Alexandria database"}, "ground_state": {"method": "r²SCAN+rVV10", "program": "our DFT code", "energy_above_hull_meV_per_atom": 0, "magnetic_order": "none"}, "notes_on_the_results": {"notes": ["Aligned by the mean electrostatic potential, HSE06's valence-band top lies 0.18 eV below r²SCAN+rVV10's, and its conduction-band bottom 0.20 eV above r²SCAN+rVV10's, whose gap is 1.16 eV with the supercell's settings. These values leave out spin–orbit coupling, which narrows the ground state's gap by 0.15 eV. Unless it is said below, a deep level stays put while those edges move, so its depth changes by that edge's shift.", "No positive state was found to be stable in the gap (though the crossing (+1/0) lies only 0.29 eV inside the valence band).", "At a charge of −1, it has 6 Se at 2.71 to 2.73 Å, where W had 6 Se at 2.53 Å. At a charge of 0, with three unpaired electrons and 85% of the atoms' spin on six W and one Tb, it has 6 Se at 2.73 Å, where W had 6 Se at 2.53 Å.", "The 4f electrons of Tb are held in the core, so any band edge, level or trapping that they would bring is left out. Not every starting structure settled in the search for a distortion that traps a hole at a charge of −1, so a lower state at a charge of 0 may have been missed.", "These numbers aren't settled, and are only for information. With the Fermi level at the valence-band top, the formation energy came out at 5.72 eV at a charge of +3 and 3.94 eV at +1. In mid-gap the formation energy came out at 3.14 eV.", "At a charge of +2, where it isn't stable, the last carriers may be the band's own, which only so small a cell holds near the defect. No charge more negative than −1 was calculated, though it may reach one, so a level may be missing, and the formation energy too high. This Tb has three valence electrons fewer than the W that it replaces, so the defect could take electrons as far as a charge of −3, and may well have further acceptor levels. Each charge's spin was chosen at a k-point that splits degenerate levels, and in PBEsol unless another came close there, so a higher one may be the true one. Only the nearest neighbours are listed, so longer bonds may be left out."]}, "run_times": {"this_property": ["Our DFT code, r²SCAN single point, 2 runs (3 atoms): 5 s (196 k-points) and 8 s (722 k-points) on 4 vCPUs (AMD EPYC).", "Our DFT code, r²SCAN single point with band energies, 4 runs (3 atoms): from 5 s (196 k-points, bands at 26 k-points) to 8 s (196 k-points, bands at 112 k-points) on 4 vCPUs (AMD EPYC), summing to 24 s.", "Our DFT code, HSE06 single point with band energies (3 atoms, 256 k-points, bands at 4 k-points): 21 s on 16 vCPUs (AMD EPYC).", "Our DFT code, r²SCAN DFPT Γ-point phonons, permittivity and Born charges with their ground state (3 atoms, 256 k-points, further k-points of its own for the field's response): 15 s on 4 vCPUs (AMD EPYC).", "pydefect, finite-size charge corrections, 19 runs: 2 to 3 s each on 4 vCPUs (Intel Xeon), summing to 39 s.", "Its runs, timed or not, include those on the perfect crystal, and any on an element, but not those behind its hull of competing phases."]}}